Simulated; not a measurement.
{"series": "Al(C2H5)2(CH3O)*, on the clean faces of conductors", "what_changes": "the face", "about": "These values are gathered from the members' own records, and the series may have further members that aren't given here. A pair of members is compared in the methods that have both. The methods disagree on it if two put it in opposite orders, each by more than any stated margin, and it's otherwise too close to tell if one is within that margin. Signs are counted likewise. A percentage is null where the mean size is within the margin. Agreement between methods doesn't show that they're right.", "quantities": [{"quantity": "the energy of Al(C2H5)2(CH3O)(g) → Al(C2H5)2(CH3O)*, in eV", "methods_and_checks": ["Plane-wave PAW DFT. rev-vdW-DF2 made the structures and vibrations, from starts that learned potentials proposed, and r²SCAN+rVV10, optB88-vdW and RPBE are single points on those structures. optB88-vdW is close kin to rev-vdW-DF2, so their agreement shows little, and RPBE has no dispersion, so it binds large fragments too weakly. A star marks what is adsorbed. Each fragment is alone in its cell on a clean face, where a film that grows is crowded and rough. Energies are electronic, with no zero-point energy unless they say so. Against 9 binding energies of H, O and small molecules on Ru, Rh and Ir, derived from measurements, the mean absolute error was 0.33 eV (29% of the mean size) in rev-vdW-DF2, 0.49 (43%) in r²SCAN+rVV10, 0.33 (29%) in optB88-vdW and 0.29 (25%) in RPBE. In rev-vdW-DF2, all of them were too strong. RPBE's error is mostly that of NH₃ and two alkanes, which it binds too weakly or not at all. In rev-vdW-DF2, 7 differences between them of over 0.2 eV (0.61 on average) were 25% off, and 100% had the right sign. So rev-vdW-DF2 missed our pass mark (0.2 eV and 25%, with differences under 50% off and 85% right in sign). Trends between faces are barely tested. No measured case had a halogen, a precursor or a large ligand, or was on Mo or a compound. In all 26 whole reactions that were checked against tabulated enthalpies (of metal halides, carbonyls and RuO₄), all four methods put the way from the gaseous precursor to the film too far uphill, by a mean 1.6 to 1.9 eV a molecule (47% to 57% of the mean size). Their spread doesn't show this error, and how it's shared among the steps is unknown."], "members": [{"member": "Al₃Ta(110)", "note": "In DFT 4 of its 5 starts didn't stay whole, and the lowest of those became Al(C2H5)(CH3O)* + C2H5*, so this minimum may be a high and short-lived one, whose energy is no guide to how strongly the face binds it.", "rev-vdW-DF2": -2.15, "r²SCAN+rVV10": -2.39, "optB88-vdW": -2.16, "RPBE": -0.85}, {"member": "D0₂₃-ZrAl₃(110)", "note": "In DFT 3 of its 5 starts didn't stay whole, and the lowest of those became Al(C2H5)(CH3O)* + C2H5*, so this minimum may be a high and short-lived one, whose energy is no guide to how strongly the face binds it.", "rev-vdW-DF2": -2.08, "r²SCAN+rVV10": -2.27, "optB88-vdW": -2.09, "RPBE": -0.85}], "agreement": {"margin": 0.05, "all methods but RPBE": {"on_each_member's_sign": {"agree": 2, "disagree": 0}, "on_each_pair's_order": {"agree": 1, "disagree": 0}}, "all methods": {"on_each_member's_sign": {"agree": 2, "disagree": 0}, "on_each_pair's_order": {"agree": 0, "disagree": 0, "too_close_to_tell": 1}}, "r²SCAN+rVV10 against rev-vdW-DF2": {"on_each_member's_sign": {"agree": 2, "disagree": 0}, "on_each_pair's_order": {"agree": 1, "disagree": 0}, "mean_difference": -0.215, "mean_absolute_difference_as_percent_of_the_mean_size": 10.2, "mean_absolute_difference_in_changes_between_members_as_percent_of_their_mean_size": 71.4}, "optB88-vdW against rev-vdW-DF2": {"on_each_member's_sign": {"agree": 2, "disagree": 0}, "on_each_pair's_order": {"agree": 1, "disagree": 0}, "mean_difference": -0.01, "mean_absolute_difference_as_percent_of_the_mean_size": 0.5, "mean_absolute_difference_in_changes_between_members_as_percent_of_their_mean_size": 0.0}, "RPBE against rev-vdW-DF2": {"on_each_member's_sign": {"agree": 2, "disagree": 0}, "on_each_pair's_order": {"agree": 0, "disagree": 0, "too_close_to_tell": 1}, "mean_difference": 1.26, "mean_absolute_difference_as_percent_of_the_mean_size": 59.8, "mean_absolute_difference_in_changes_between_members_as_percent_of_their_mean_size": 100.0}}}]}